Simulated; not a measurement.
{"formula": "Ni(C2H8N2)(C2O4)", "space_group": "C2/m", "property": "Bader charges", "method": {"name": "r²SCAN+rVV10, with Bader's analysis of the density", "program": "our DFT code", "known_error": "In our tests on over 100 crystals, our DFT code's and VASP's mean charges of an element differed by 0.01 e in the median, and by about 0.3 e at most, in perchlorates, where our DFT code's match a calculation with all the electrons."}, "notes": ["Sites are numbered by element in the order of the structure's list, and are given only where an element's atoms differ by 0.05 e or more.", "A Bader charge is not an oxidation state: in a salt it's usually smaller, and in an alloy it also counts how the atoms share the space.", "Our own script averages the atoms' charges, and gives any maximum of the density on a bond between two like atoms of a non-metal or metalloid to those atoms.", "The remaining notes are on the crystal's structure and ground state.", "Without a U, the gap in r²SCAN+rVV10 of a compound with moments on an open d shell can be several times too narrow.", "r²SCAN+rVV10 can choose the wrong magnetic order, or give one to a crystal that really has none."], "values": {"mean_charges_e": {"N": -1.12, "H": 0.23, "Ni": 1.28, "C": 1.03, "O": -1.24}, "charges_of_unlike_sites_e": {"H1": 0.04, "H2": 0.41, "C1": 1.72, "C2": 0.33}, "mean_basin_volumes_Å3": {"N": 12.6, "H": 4.8, "Ni": 9.2, "C": 6.0, "O": 15.0}}, "structure": {"cell": {"a": 7.516, "b": 8.234, "c": 5.368, "beta": 109.41}, "sites": [["N", "4i", 0.2968, 0, 0.1369], ["H", "8j", 0.1505, 0.3921, 0.1845], ["H", "8j", 0.1588, 0.4002, 0.746], ["Ni", "2a", 0, 0, 0], ["C", "4h", 0, 0.094, 0.5], ["C", "4i", 0.3931, 0, 0.9384], ["O", "8j", 0.0047, 0.1637, 0.2942]], "relaxed_in": "r²SCAN+rVV10", "starting_structure": "a measured one from the Crystallography Open Database"}, "ground_state": {"method": "r²SCAN+rVV10", "program": "our DFT code", "energy_above_hull_meV_per_atom": 88, "magnetic_order": "antiferromagnetic"}, "run_times": {"this_property": ["Our DFT code, r²SCAN+rVV10 single point with Bader charges (38 atoms, 160 k-points, spin-polarised): 49 s on 16 vCPUs (AMD EPYC)."]}}